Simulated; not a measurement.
{"formula": "SrAg2Ga2", "space_group": "P4/nmm", "property": "relaxed structure and formation energy", "method": {"name": "r²SCAN", "program": "dft", "known_error": "On alloys and other crystals with few anions or none in our tests, it missed measured formation enthalpies by 0.05 eV per atom and volumes by 1.5% on average. Its competing phases and elements may have used any of our builds. Put on one zero, their energies agreed within 0.13 meV per atom in nine of ten, but about one magnetic run in fifty ended in another state."}, "notes": ["A learned potential took the relaxation's first steps, and DFT finished it. No distortion of lower symmetry was looked for, except any that an order of spins or orbitals brings, so the crystal may be unstable against one.", "The hull is built from a list of measured and predicted phases of these elements, in the same method. Most of those were relaxed by a learned potential and then loosely by DFT, which in a few left the potential's cell as it was.", "In our tests the cohesive energies of 22 transition metals missed by 0.4 eV per atom on average, and a compound carries its elements' errors in proportion.", "The states at the Fermi level are averaged over about 0.1 eV.", "A label such as Ag1 counts that element's sites, in the structure's order.", "The formation energy is relative to fcc Sr (ferromagnetic in r²SCAN, unlike the real metal; the moments lower that metal by about 8 meV per Sr atom), fcc Ag and α-Ga."], "structure": {"origin_choice": 2, "cell": {"a": 4.49, "c": 10.832}, "sites": [["Sr", "2c", 0.25, 0.25, 0.251], ["Ag", "2a", 0.75, 0.25, 0], ["Ag", "2c", 0.25, 0.25, 0.6322], ["Ga", "2b", 0.75, 0.25, 0.5], ["Ga", "2c", 0.25, 0.25, 0.8738]], "relaxed_in": "r²SCAN", "before_relaxation": {"source": "a calculated one from the Alexandria database", "space_group": "P4/nmm", "origin_choice": 2, "cell": {"a": 4.49, "c": 11.151}, "sites": [["Sr", "2c", 0.25, 0.25, 0.251], ["Ag", "2a", 0.75, 0.25, 0], ["Ag", "2c", 0.25, 0.25, 0.6345], ["Ga", "2b", 0.75, 0.25, 0.5], ["Ga", "2c", 0.25, 0.25, 0.8705]]}}, "values": {"formation_energy_eV_per_atom": -0.309, "energy_above_hull_meV_per_atom": 52, "cohesive_energy_eV_per_atom": 2.95, "band_gap_eV": 0.0, "states_at_fermi_level_per_eV_per_atom": 0.46, "unenhanced_sommerfeld_coefficient_mJ_per_K2_per_mol_of_atoms": 1.09, "density_g_per_cm3": 6.73, "volume_Å3_per_atom": 21.84, "magnetic_order": "none", "dimensions_of_bonding": 3, "is_polar": false, "nearest_neighbours_Å": {"Ag–Ga": 2.62, "Sr–Ag": 3.42}, "neighbours": {"Sr": "8 Ag (4 at 3.42 and 4 at 3.53 Å) and 8 Ga (4 at 3.45 and 4 at 3.51 Å)", "Ag1": "4 Ga at 2.63 Å, 4 Ag at 3.17 Å and 4 Sr at 3.53 Å [distorted cuboctahedron]", "Ag2": "5 Ga (1 at 2.62 and 4 at 2.66 Å) and 4 Sr at 3.42 Å", "Ga1": "4 Ag at 2.66 Å, 4 Ga at 3.17 Å and 4 Sr at 3.51 Å [distorted cuboctahedron]", "Ga2": "5 Ag (1 at 2.62 and 4 at 2.63 Å) and 4 Sr at 3.45 Å"}, "lowest_mixture_of_other_formulas": [{"formula": "SrGa2", "space_group": "P6/mmm", "share_of_atoms": 0.6, "formation_energy_eV_per_atom": -0.602, "structure_is_from": "the Materials Project"}, {"formula": "Ag", "share_of_atoms": 0.4}], "energy_above_that_mixture_meV_per_atom": 52}, "notes_on_the_results": {"notes": ["Another structure of this formula, one from OQMD in space group I4/mmm, lies 29 meV per atom below the crystal. That structure has a formation energy of −0.338 eV per atom and 21.8 Å³ per atom, and is listed with 5 atoms in its primitive cell. On its own mesh of k-points, that structure's gap is zero in r²SCAN.", "The relaxed crystal is itself among the listed phases, one built by analogy with a form of SrAu₂Ga₂.", "No lower state came from starting with parallel spins."]}, "run_times": {"relaxation_and_ground_state": ["The learned potential PET-MAD, first guess at the structure, which DFT may not use (10 atoms): 10 s on 4 vCPUs (Intel Xeon).", "r²SCAN single point, 5 runs (10 atoms): from 9 s (144 k-points, spin-polarised, light settings) to 33 s (384 k-points) on 4 vCPUs (Intel Xeon), summing to 1.8 min.", "r²SCAN relaxation (10 atoms, 192 k-points, 4 steps): 9 s on 16 vCPUs (Intel Xeon).", "r²SCAN single point with band energies (10 atoms, 196 k-points, bands at 121 k-points): 11 s on 16 vCPUs (Intel Xeon).", "Together these used 13 vCPU-minutes."]}}